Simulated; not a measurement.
{"formula": "Zn8Se7S", "space_group": "F-43m", "property": "core-level binding energy in X-ray photoemission", "of": {"line": "S 2p3/2"}, "method": {"name": "HSE06 without the valence electrons' spin–orbit coupling, with a core electron taken out of one atom in a supercell of 64 atoms, and the valence electrons relaxed (ΔSCF)", "program": "dft", "known_error": "In our tests without moments, this calculation in HSE06 missed 25 measured lines of B to Ti by 0.45 eV on average, mostly on the low side."}, "notes": ["The hole leaves the supercell charged. The DFT code adds 0.29 eV for its periodic images, with the electrons' permittivity of 6.3 that it gives in r²SCAN.", "Counted from the valence band's top, an energy tells as much of that top as of the atom's charge, and a spectrum that is counted from the Fermi level would lie higher.", "The energies are the calculation's own, with no measured line to set their scale. In the supercell, the DFT code's search for a lower state of the electrons was off. Satellites, vibrations and surfaces are left out.", "The remaining notes are on the crystal's structure and ground state.", "The gap in r²SCAN is typically 20 to 30% too narrow, by our tests."], "values": {"binding_energy_from_the_valence_band_top_eV": 160.71, "counted_from": "the valence band's top"}, "structure": {"cell": {"a": 11.264}, "sites": [["Zn", "16e", 0.1252, 0.1252, 0.1252], ["Zn", "16e", 0.6216, 0.6216, 0.6216], ["Se", "4a", 0, 0, 0], ["Se", "24g", 0.5006, 0.25, 0.25], ["S", "4b", 0.5, 0.5, 0.5]], "relaxed_in": "r²SCAN", "starting_structure": "an ordered model of a disordered alloy, made by putting other elements into a structure from the Materials Project or the Crystallography Open Database and relaxing it with the learned potential PET-OMat"}, "ground_state": {"method": "r²SCAN", "program": "dft", "energy_above_hull_meV_per_atom": 5, "magnetic_order": "none"}, "notes_on_the_results": {"notes": ["The same calculation in plain r²SCAN gives 163.14 eV. Part of that difference is the core's own, and alike in all of the element's crystals."]}, "run_times": {"this_property": ["HSE06 single point (16 atoms, 32 k-points): 41 s on 16 vCPUs (AMD EPYC).", "r²SCAN DFPT permittivity and Born charges with their ground state (16 atoms, 4×4×4 k-mesh, further k-points of its own for the field's response): 31 s on 16 vCPUs (AMD EPYC).", "pydefect, image-charge correction: 2 s on 4 vCPUs (AMD EPYC).", "HSE06 ΔSCF core-level binding energy from a ground state and a spin-polarised core-hole run (64 atoms, 2×2×2 k-mesh): 45 min on 32 vCPUs (Intel Xeon).", "r²SCAN single point (16 atoms, 32 k-points): 14 s on 4 vCPUs (Intel Xeon).", "r²SCAN ΔSCF core-level binding energy from a ground state and a spin-polarised core-hole run (64 atoms, 2×2×2 k-mesh): 95 s on 16 vCPUs (AMD EPYC).", "Together these used 25 vCPU-hours."]}}